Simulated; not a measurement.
{"formula": "LaNi3CuZn", "space_group": "P2/m", "property": "electric field gradients and quadrupole couplings", "method": {"name": "r²SCAN", "program": "our DFT code", "known_error": "In our tests on 74 crystals, 83 quadrupole couplings of various elements lay typically 10% from the measured ones, and within 25% four times in five, though small ones can be far off."}, "notes": ["The gradients are for atoms at rest. Vzz is the tensor's principal value of largest size. A coupling is the size of eQVzz/h, for the isotope's tabulated quadrupole moment Q (Stone, IAEA, INDC(NDS)-0833, 2021). A site's number counts its element's sites in the structure's order."], "caution": "Some of these results are doubtful; see the notes after them.", "structure": {"cell": {"a": 4.981, "b": 4.047, "c": 5.048, "beta": 119.41}, "sites": [["La", "1a", 0, 0, 0], ["Ni", "1h", 0.5, 0.5, 0.5], ["Ni", "2m", 0.3423, 0, 0.6613], ["Cu", "1e", 0.5, 0.5, 0], ["Zn", "1f", 0, 0.5, 0.5]], "relaxed_in": "r²SCAN", "starting_structure": "a calculated one, made by putting other elements into a structure from the Materials Project or the Crystallography Open Database and relaxing it with the learned potential PET-OMat"}, "values": {"sites": {"La": {"Vzz_1e21_V_per_m2": 8.31, "asymmetry": 0.51, "isotope": "139La", "quadrupole_coupling_size_MHz": 41.4, "highest_NQR_line_MHz": 8.64}, "Ni1": {"Vzz_1e21_V_per_m2": 2.14, "asymmetry": 0.72, "isotope": "61Ni", "quadrupole_coupling_size_MHz": 8.38, "highest_NQR_line_MHz": 4.54}, "Ni2": {"Vzz_1e21_V_per_m2": 1.72, "asymmetry": 0.86, "isotope": "61Ni", "quadrupole_coupling_size_MHz": 6.75, "highest_NQR_line_MHz": 3.77}, "Cu": {"Vzz_1e21_V_per_m2": 5.45, "asymmetry": 0.6, "Vzz_axis": "at 87° to its shortest bond (to Ni)", "isotope": "63Cu", "quadrupole_coupling_size_MHz": 29.0, "highest_NQR_line_MHz": 15.4}, "Zn": {"Vzz_1e21_V_per_m2": 6.76, "asymmetry": 0.69, "isotope": "67Zn", "quadrupole_coupling_size_MHz": 19.9, "highest_NQR_line_MHz": 5.55}}}, "ground_state": {"method": "r²SCAN", "program": "our DFT code", "energy_above_hull_meV_per_atom": 4, "magnetic_order": "none"}, "notes_on_the_results": {"notes": ["By Löwdin's projections, Cu's d orbitals hold 9.73 electrons, and dxy + dx²−y² − (dxz + dyz)/2 − dz² is −0.02, with z along the axis of Vzz. These counts move charge from anions to cations, so they compare only between sites with like neighbours, and to about 0.03 electron. A positive imbalance makes Vzz more positive, but uneven p orbitals, which aren't counted, often outweigh it.", "The gradient at Ni1 and Ni2 is less sure than the known error says. In our repeats of gradients over 0.3 × 10²¹ V/m² that passed our other checks, our DFT code's and VASP's sizes differed by over a quarter at 17 of 48 sites of Ni and 12 of 44 of Ir, against 4% of all others.", "At La, Ni1, Ni2 and Zn, a coarser mesh of k-points may change the gradient by up to a quarter, or by 0.04 × 10²¹ V/m² where it is small.", "Where the asymmetry is near 1, Vzz's sign and axis say little."]}, "run_times": {"this_property": ["Our DFT code, r²SCAN single point with electric field gradients, 2 runs (6 atoms): 16 s (2,200 k-points) and 46 s (4,480 k-points) on 16 vCPUs (AMD EPYC).", "Our DFT code, r²SCAN single point (6 atoms, 1,020 k-points): 70 s on 4 vCPUs (AMD EPYC).", "Together these used 21 vCPU-minutes."]}}